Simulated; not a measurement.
{"formula": "Sc5Ge4", "space_group": "Pnma", "property": "electron–phonon coupling and superconductivity", "method": {"name": "Harmonic phonons and their coupling to the electrons by linear response in PBEsol, without spin–orbit coupling, and then the isotropic Eliashberg equations, with an assumed μ* of 0.13, the conventional value (arXiv:cond-mat/9604124), which we take at the phonons' root mean square energy", "program": "dft", "known_error": "In our tests on 33 superconductors, which were without spin–orbit coupling, it missed the measured transition temperatures by a factor of about two on average, and 19 values of λ that are inferred from experiment by a factor of 1.4."}, "notes": ["The mesh of phonons stands for a supercell 14 Å wide. The electrons' smearing of 0.4 eV, with which the phonons were calculated, can hide a weak charge-density wave. For the sums over the Fermi surface, the phonons and their coupling were interpolated onto a much denser mesh.", "A transition temperature of zero means that none was found down to 0.1 K.", "Our own script gets the gap at 0 K, which is Δ and not 2Δ, from the isotropic transition by Mitrović's fit, the coherence length from that gap, and the penetration depth from λ and the plasma energy, as means over directions for a crystal without defects.", "It's in PBEsol since the DFT code's linear response in r²SCAN, as we've set it up, could have outlasted the time that we give a run."], "caution": "Some of these results are doubtful; see the notes after them.", "structure": {"cell": {"a": 7.162, "b": 13.773, "c": 7.228}, "sites": [["Sc", "4c", 0.2128, 0.25, 0.0025], ["Sc", "8d", 0.0332, 0.1009, 0.6762], ["Sc", "8d", 0.1204, 0.6191, 0.8384], ["Ge", "4c", 0.08, 0.25, 0.3801], ["Ge", "4c", 0.3406, 0.25, 0.6412], ["Ge", "8d", 0.2199, 0.0434, 0.0312]], "relaxed_in": "r²SCAN", "starting_structure": "a calculated one from the Materials Project"}, "values": {"electron_phonon_coupling_lambda": 0.41, "lambda_by_the_element_that_moves": {"Sc": 0.19, "Ge": 0.22}, "three_lowest_branches_share_of_lambda_percent": 21, "most_strongly_coupled_share_of_the_zone_that_gives_half_of_lambda_percent": 44, "superconducting_temperature_K": 0.27, "superconducting_temperature_at_other_mu_star_K": {"0.10": 0.63, "0.16": 0}, "superconducting_temperature_anisotropic_K": 0.33, "superconducting_temperature_by_mcmillans_formula_K": 0.34, "superconducting_temperature_by_allen_and_dynes_formula_K": 0.35, "superconducting_gap_meV": 0.041, "london_penetration_depth_nm": 130, "coherence_length_nm": 740, "sommerfeld_coefficient_with_phonon_enhancement_mJ_per_K2_per_mol_of_formula_units": 16, "states_of_both_spins_at_fermi_level_per_eV_per_atom": 0.54, "plasma_energy_eV": 1.7, "root_mean_square_fermi_speed_1e6_m_per_s": 0.2, "coupling_weighted_logarithmic_mean_phonon_energy_meV": 14, "coupling_weighted_root_mean_square_phonon_energy_meV": 19, "lambda_times_mean_square_phonon_energy_meV2": 140, "phonon_energy_below_which_half_of_lambda_lies_meV": 15, "highest_phonon_energy_meV": 37}, "ground_state": {"method": "r²SCAN", "program": "dft", "energy_above_hull_meV_per_atom": 0, "magnetic_order": "none"}, "notes_on_the_results": {"notes": ["The values aren't for the structure given, but for the one to which it relaxes again in PBEsol, where its volume is 3.5% smaller and its atoms move by up to 0.20 Å.", "The anisotropic transition temperature is from equations that let the gap vary over the Fermi surface, and follow the density of states away from the Fermi level. At a quarter of that temperature, the middle 90% of the states at the Fermi level have gaps of 0.027 to 0.063 meV, a spread of 80% of their mean. With a transition under 1 K, that spread is unsure, and isn't among the values.", "With an eighth of the points on the mesh for the Fermi surface, λ comes out 6% higher, and the transition 0.1 K higher. That is usually mostly the coarser mesh's own error, and no error bar. The full mesh's density of states is within 3% of the converged one. The phonons' own mesh wasn't refined. At q = (0, 0, 0.5), q = (0, 0.5, 0), q = (0, 0.5, 0.5), q = (0.5, 0, 0.5), q = (0.5, 0.5, 0) and q = (0.5, 0.5, 0.5) in the reciprocal axes of the cell that is given, where a distortion would double the primitive cell, the phonons are merely interpolated, so an instability there could be missed."]}, "run_times": {"this_property": ["PBEsol single point (36 atoms, 18 k-points): 22 s on 4 vCPUs (AMD EPYC).", "PBEsol single point (36 atoms, 144 k-points): 30 s on 16 vCPUs (AMD EPYC).", "PBEsol relaxation (36 atoms, 72 k-points, 7 steps): 36 s on 16 vCPUs (AMD EPYC).", "PBEsol DFPT electron–phonon coupling with its ground state, Boltzmann resistivity and Eliashberg equations (36 atoms, 32 k-points, 4-point q-mesh, 864-point fine k- and q-mesh): 2.6 h on 60 vCPUs (Intel Xeon).", "Together these used 154 vCPU-hours."]}}